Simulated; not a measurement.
{"formula": "LaFeO3", "space_group": "R-3c", "property": "quasiparticle band gap", "method": {"name": "G₀W₀ from r²SCAN, without phonons or spin–orbit coupling, but for the values that name the coupling", "program": "VASP 6.6.1", "known_error": "In our tests on 16 magnetic insulators of 3d metals, G₀W₀ from r²SCAN missed the measured gap, mostly an optical one, by 0.35 eV on average and by 1.1 at worst, and was usually too narrow."}, "notes": ["The d orbitals of Fe are filled as in the ground state, but neither r²SCAN nor G₀W₀ has a U.", "Excitations within a partly filled d shell can absorb light far below this gap.", "VASP gives the quasiparticle levels, in the ground state's magnetic order, and our own scripts extrapolate them in k-points and basis and interpolate them between k-points.", "Coordinates of k are in the reciprocal axes of the conventional cell.", "The remaining notes are on the crystal's structure and ground state.", "A real form can lie above another if it is made at high pressure or temperature. DFT can also misrank two forms, as r²SCAN puts rutile above anatase, and hcp Co above bcc.", "r²SCAN+U can choose the wrong magnetic order, or give one to a crystal that really has none."], "caution": "Some of these results are doubtful; see the notes after them.", "values": {"band_gap_eV": 3.03, "gap_type": "direct, or nearly so", "valence_top_at": "zone-boundary point k = (0.5, 0, 0.5)", "conduction_bottom_at": "zone-boundary point k = (0.5, 0, 0.5)", "least_direct_gap_eV": 3.03, "numerical_error_eV": 0.08, "band_gap_with_spin_orbit_eV": 3.03, "band_gap_in_r²SCAN_eV": 1.75, "quasiparticle_weight_at_valence_top": 0.7, "quasiparticle_weight_at_conduction_bottom": 0.65}, "structure": {"cell": {"a": 5.596, "c": 13.454}, "sites": [["La", "6a", 0, 0, 0.25], ["Fe", "6b", 0, 0, 0], ["O", "18e", 0.4301, 0, 0.25]], "relaxed_in": "r²SCAN+U (U = 2.5 eV on Fe)", "starting_structure": "a measured one from the Crystallography Open Database"}, "ground_state": {"method": "r²SCAN+U", "program": "our DFT code", "energy_above_hull_meV_per_atom": 6, "band_gap_eV": 2.76, "magnetic_order": "antiferromagnetic"}, "notes_on_the_results": {"notes": ["Other k-points, in another valley or along a flat band, lie so near an edge in energy that whether the gap is direct is too close to tell.", "By their charge within the atoms' spheres, the states at the top are 51% O p and 34% Fe d, and those at the bottom 78% Fe d. In these runs r²SCAN's own gap is 1.75 eV. The electrons' permittivity ε∞, in the RPA on r²SCAN's orbitals, is 6.2 on the finest mesh, and 7.1 on the one before. The quasiparticles' weights Z are 0.70 at the top and 0.65 at the bottom.", "Convergence: meshes of 4, 8 and 27 k-points, with the screening and the empty bands cut off at 100 eV, put the two edge states 3.31 eV apart. Extrapolating the mesh changes that by +0.01 eV, and extrapolating the basis by −0.28 eV. These steps are numerical, and only their sum is G₀W₀'s gap. The basis's effect was found on a coarse mesh, with cutoffs of up to 400 eV, and carried to these states by a fit on their orbitals. The gap's numerical error is about ±0.08 eV, mostly from the basis.", "With spin–orbit coupling and the spins along c, the gap is 3.03 eV. The shifts are those of like states in PBEsol+U, at the edges' k-points and others near them in energy. They are found in a fixed potential, so any reordering of the d orbitals is left out. Self-consistent r²SCAN+U was tried first, but didn't finish, or didn't reach this state or find its like levels.", "The remaining notes are on the crystal's structure and ground state.", "The crystal lies 6 meV per atom above another structure of this formula, a measured one (COD 1561805) in space group Pnma."]}, "run_times": {"this_property": ["Our DFT code, r²SCAN+U single point with band energies (10 atoms, 7×7×7 k-mesh, bands at 5 k-points, spin-polarised): 7 s on 16 vCPUs (AMD EPYC)."]}}